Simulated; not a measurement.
{"formula": "Ca2SnSe3", "space_group": "Immm", "property": "infrared spectrum", "method": {"name": "r²SCAN+rVV10, from the harmonic vibrations at Γ and the Born charges, with the response to a field in r²SCAN", "program": "dft", "known_error": "In our tests of r²SCAN on 200 measured infrared and Raman lines of 41 crystals, half of the frequencies were within 1.6% and nine in ten within 7%, soft ones worst, but no intensity was compared with a measurement."}, "notes": ["By symmetry, the optical modes are 2Ag + 2B2g + 2B3g, seen in Raman spectra alone; and 3B1u + 3B2u + 3B3u, seen in infrared spectra alone.", "Only a few kinds of bond are examined in naming a mode's motion, so it may also stretch others.", "The lines are at their harmonic, transverse frequencies, and a negative one is imaginary. Stability away from Γ wasn't calculated. Intensities are areas, averaged over directions and for a mole of the formula as it's written. A relative one has the largest as 100, and is null where symmetry forbids the line. Brackets give the direction of the field that is absorbed. Only the main shares of the kinetic energy are given.", "The values leave out spin–orbit coupling.", "The remaining notes are on the crystal's structure and ground state.", "The gap in r²SCAN+rVV10 is typically 20 to 30% too narrow, by our tests."], "caution": "Some of these results are doubtful; see the notes after them.", "structure": {"cell": {"a": 4.2, "b": 5.942, "c": 12.692}, "sites": [["Ca", "4i", 0, 0, 0.3346], ["Sn", "2a", 0, 0, 0], ["Se", "2d", 0.5, 0, 0.5], ["Se", "4j", 0.5, 0, 0.1707]], "relaxed_in": "r²SCAN+rVV10", "starting_structure": "a calculated one from the Alexandria database"}, "values": {"infrared_active_lines": 9, "strongest_line_cm-1": null, "its_intensity_km_per_mol": null, "total_intensity_km_per_mol": 2523, "highest_polar_longitudinal_frequency_cm-1": 246, "lines": [{"frequency_cm-1": -15, "symmetry": "B2u (∥ b)", "relative_intensity": 100, "raman_active": false, "kinetic_energy": "Se 66%, Sn 34%"}, {"frequency_cm-1": 52, "symmetry": "B3u (∥ a)", "relative_intensity": 33, "raman_active": false, "kinetic_energy": "Sn 72%, Se 22%"}, {"frequency_cm-1": 82, "symmetry": "B2u (∥ b)", "relative_intensity": 0, "raman_active": false, "kinetic_energy": "Se 48%, Sn 39%"}, {"frequency_cm-1": 105, "symmetry": "B3g", "relative_intensity": null, "raman_active": true, "kinetic_energy": "Se 73%, Ca 27%"}, {"frequency_cm-1": 108, "symmetry": "B1u (∥ c)", "relative_intensity": 42, "raman_active": false, "kinetic_energy": "Sn 68%, Se 32%"}, {"frequency_cm-1": 109, "symmetry": "B3u (∥ a)", "relative_intensity": 5, "raman_active": false, "kinetic_energy": "Se 95%"}, {"frequency_cm-1": 116, "symmetry": "B2g", "relative_intensity": null, "raman_active": true, "kinetic_energy": "Se 80%, Ca 20%"}, {"frequency_cm-1": 134, "symmetry": "B1u (∥ c)", "relative_intensity": 5, "raman_active": false, "kinetic_energy": "Se 92%"}, {"frequency_cm-1": 140, "symmetry": "Ag", "relative_intensity": null, "raman_active": true, "kinetic_energy": "Se 95%"}, {"frequency_cm-1": 168, "symmetry": "B2g", "relative_intensity": null, "raman_active": true, "kinetic_energy": "Ca 80%, Se 20%", "motion": "stretches Ca–Se"}, {"frequency_cm-1": 179, "symmetry": "B3u (∥ a)", "relative_intensity": 67, "raman_active": false, "kinetic_energy": "Ca 72%, Se 28%", "motion": "stretches Ca–Se"}, {"frequency_cm-1": 182, "symmetry": "B2u (∥ b)", "relative_intensity": 52, "raman_active": false, "kinetic_energy": "Ca 69%, Se 31%", "motion": "stretches Ca–Se"}, {"frequency_cm-1": 189, "symmetry": "B1u (∥ c)", "relative_intensity": 56, "raman_active": false, "kinetic_energy": "Ca 75%, Se 22%", "motion": "stretches Ca–Se"}, {"frequency_cm-1": 189, "symmetry": "B3g", "relative_intensity": null, "raman_active": true, "kinetic_energy": "Ca 73%, Se 27%", "motion": "stretches Ca–Se"}, {"frequency_cm-1": 206, "symmetry": "Ag", "relative_intensity": null, "raman_active": true, "kinetic_energy": "Ca 95%", "motion": "stretches Ca–Se"}]}, "ground_state": {"method": "r²SCAN+rVV10", "program": "dft", "energy_above_hull_meV_per_atom": 39, "magnetic_order": "none"}, "notes_on_the_results": {"notes": ["The mode at 15i cm⁻¹ would give the strongest line if its frequency were real.", "The Born charges, as means over directions and each element's atoms, are 2.30 for Ca, 4.59 for Sn and −3.06 for Se. A line's dipole needn't follow from the mean Born charges, since their principal values run from 3.49 to 5.96 for Sn and from −6.15 to −1.99 for Se.", "The lowest vibration at Γ, at 15i cm⁻¹, is too near zero to tell whether the crystal would distort."]}, "run_times": {"this_property": ["r²SCAN+rVV10 finite-difference Γ-point phonons with their ground state (6 atoms, 120 k-points): 31 s on 16 vCPUs (Intel Xeon).", "r²SCAN DFPT permittivity and Born charges with their ground state (6 atoms, 120 k-points, 540-point k-mesh for the density and further k-points of its own for the field's response): 21 s on 16 vCPUs (AMD EPYC).", "Together these used 14 vCPU-minutes."]}}